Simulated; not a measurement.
{"material": "amorphous Ga₀.₇Ti₀.₃O₁.₆₅ on GaN", "family": "amorphous insulators on GaN and silicon carbide", "design": {"channel": "GaN", "host": "Ga", "guest": "Ti", "share": 0.3, "nitrogen": 0}, "what": "one cell of amorphous Ga₀.₇Ti₀.₃O₁.₆₅", "formula": "Ga30Ti13O71", "method": "Quenched from the melt with the learned potential PET-MAD, which also gave the vibrations, and relaxed with its cell in r²SCAN (our DFT code). The gap with vibrations is from one snapshot, so its difference from the gap at rest is noisy. A gap is at Γ. It passes over one filled level for every 20 anions, and up to as many empty ones that are spread over fewer than ten atoms. The optical permittivity is from r²SCAN in VASP.", "check_against_measurements": {"summary": "Barriers for holes were compared with 18 photoemission values from three groups, mostly of simple oxides on GaN. A change of insulator within one group's values was 0.63 eV off, against 1.03 eV for predicting no change, but among the metal oxides alone it was hardly better than predicting no change. Barriers for electrons failed the same check (1.6 eV off, no better than no change), and oxynitrides, the interface's own dipole and the other properties are unchecked.", "properties": {"barrier for holes": {"bar": "missed, with an error in a change of 0.63 eV, where 0.5 was allowed and predicting no change gives 1.03", "least_change_taken_as_resolved": "0.65 eV"}}, "failed": {"barrier for electrons": "an error in a change of 1.63 eV, against a bar of 0.50 and 1.60 for predicting no change"}}, "known_limit": "Against 12 measured cases on GaN and SiC, ten of this method's conduction edges were within about 0.8 eV, as often high as low. MgO's was about 3 eV too low, and that of an oxide of Al and Ti 1.5 eV too high. So a change in the barrier for electrons between insulators was no better than predicting none.", "caveats": ["By our own rule, a cell is partly crystallised if its cations' strongest Bragg peak is over half a perfect crystal's. Glassy ones have 0.15 to 0.4 of it, and some lie between.", "The hybrid's gaps of these glasses can miss those of real films by about 2 eV either way. Silica's is 9.9 eV against a measured 8.9 (Afanas'ev and Stesmans, 2000), and MgO's barriers on GaN are 2.3 eV for holes and 0.1 for electrons, against a measured 1.2 and 2.8 (Supardan and colleagues, 2019)."], "quench_ps": 14.4, "partly_crystallised": false, "density_g_cm3": 4.376, "optical_permittivity_zz": 3.755, "gap_ev": {"r2scan": 3.314, "hse06": 4.485, "dielectric_dependent_pbe0": 5.395, "dielectric_dependent_pbe0_with_vibrations": 5.233}, "cations": {"Ga": {"anions_around": 4.333, "median_bond_angstrom": 1.871}, "Ti": {"anions_around": 5.231, "median_bond_angstrom": 1.941}}, "largest_force_left_ev_angstrom": 0.03, "structure_from_learned_potential": {"lattice_angstrom": [[11.347, 0.0, 0.0], [0.0, 11.347, 0.0], [0.0, 0.0, 11.347]], "sites_fractional": [["O", 0.9493, 0.4539, 0.2138], ["Ga", 0.5137, 0.4795, 0.9148], ["O", 0.6744, 0.3365, 0.4756], ["O", 0.8596, 0.7095, 0.6658], ["Ga", 0.2139, 0.362, 0.4982], ["O", 0.2837, 0.4566, 0.2078], ["Ti", 0.7312, 0.0999, 0.7151], ["Ti", 0.627, 0.5865, 0.1548], ["Ga", 0.2431, 0.6815, 0.5544], ["O", 0.0672, 0.4169, 0.0358], ["O", 0.7658, 0.1656, 0.2666], ["Ga", 0.8143, 0.367, 0.5592], ["O", 0.3968, 0.248, 0.1712], ["Ti", 0.1305, 0.2162, 0.7305], ["O", 0.2532, 0.1071, 0.71], ["Ti", 0.8997, 0.4431, 0.0392], ["Ga", 0.4, 0.2395, 0.9798], ["Ga", 0.0216, 0.1521, 0.4723], ["O", 0.6862, 0.0789, 0.5435], ["Ti", 0.4287, 0.4052, 0.1861], ["O", 0.7945, 0.2592, 0.6968], ["O", 0.8714, 0.4898, 0.8741], ["O", 0.5943, 0.0861, 0.7852], ["O", 0.8789, 0.2297, 0.4853], ["O", 0.2129, 0.871, 0.797], ["Ti", 0.0361, 0.7201, 0.2505], ["O", 0.6217, 0.6767, 0.7495], ["O", 0.762, 0.4811, 0.6744], ["Ti", 0.4327, 0.7113, 0.3599], ["O", 0.8972, 0.8807, 0.4597], ["O", 0.3927, 0.8377, 0.2569], ["Ga", 0.3597, 0.3712, 0.7283], ["O", 0.1383, 0.6189, 0.1734], ["O", 0.1733, 0.5278, 0.5787], ["O", 0.0305, 0.2418, 0.8684], ["O", 0.8786, 0.6888, 0.257], ["O", 0.051, 0.6763, 0.4056], ["Ga", 0.5305, 0.7141, 0.6041], ["Ti", 0.8982, 0.0958, 0.2031], ["O", 0.2972, 0.6572, 0.4027], ["O", 0.4961, 0.1063, 0.391], ["Ga", 0.6862, 0.9023, 0.2], ["Ga", 0.5934, 0.4684, 0.417], ["O", 0.9942, 0.1279, 0.0594], ["Ga", 0.8067, 0.8803, 0.8619], ["Ga", 0.7771, 0.3756, 0.8051], ["Ti", 0.552, 0.9628, 0.5031], ["O", 0.5979, 0.4192, 0.1327], ["O", 0.4194, 0.7681, 0.8912], ["O", 0.5368, 0.6056, 0.4802], ["O", 0.1998, 0.6239, 0.8975], ["Ga", 0.5679, 0.0292, 0.9592], ["O", 0.1195, 0.4276, 0.3768], ["O", 0.8036, 0.9461, 0.7119], ["Ga", 0.1416, 0.7014, 0.0192], ["Ga", 0.3276, 0.6548, 0.8109], ["O", 0.7919, 0.5542, 0.0854], ["O", 0.428, 0.2497, 0.8108], ["O", 0.5618, 0.9802, 0.1204], ["Ga", 0.2471, 0.89, 0.2069], ["Ga", 0.2598, 0.1914, 0.241], ["O", 0.6461, 0.8368, 0.5731], ["Ga", 0.6607, 0.3038, 0.0371], ["Ga", 0.4174, 0.0962, 0.7495], ["O", 0.3076, 0.0394, 0.2198], ["O", 0.2064, 0.3482, 0.7626], ["O", 0.4096, 0.0222, 0.9049], ["O", 0.4187, 0.5109, 0.7885], ["O", 0.9948, 0.7471, 0.0731], ["O", 0.6401, 0.3804, 0.8892], ["Ti", 0.1028, 0.2525, 0.0176], ["O", 0.8015, 0.1101, 0.8702], ["Ga", 0.7326, 0.1813, 0.4225], ["Ga", 0.4702, 0.9982, 0.2571], ["O", 0.6875, 0.7502, 0.1379], ["O", 0.3686, 0.6933, 0.6583], ["O", 0.4533, 0.8204, 0.483], ["O", 0.0048, 0.104, 0.3171], ["O", 0.9427, 0.9264, 0.9271], ["Ga", 0.8083, 0.8438, 0.5817], ["O", 0.7983, 0.7201, 0.9053], ["Ga", 0.5805, 0.7458, 0.8981], ["Ga", 0.0459, 0.5357, 0.4801], ["O", 0.0966, 0.2665, 0.5714], ["Ga", 0.8531, 0.5363, 0.3135], ["O", 0.8912, 0.4901, 0.47], ["Ga", 0.0563, 0.8749, 0.4561], ["O", 0.244, 0.1948, 0.9869], ["O", 0.3683, 0.3415, 0.5659], ["O", 0.8209, 0.307, 0.0415], ["O", 0.1101, 0.8655, 0.2908], ["Ga", 0.8379, 0.713, 0.0752], ["O", 0.0996, 0.0202, 0.5245], ["O", 0.5576, 0.1851, 0.0109], ["Ga", 0.3116, 0.8931, 0.9164], ["O", 0.4778, 0.3758, 0.3499], ["O", 0.651, 0.892, 0.9189], ["O", 0.2678, 0.232, 0.3974], ["O", 0.4102, 0.4016, 0.0094], ["Ti", 0.9548, 0.0796, 0.8932], ["O", 0.1339, 0.2733, 0.187], ["O", 0.8364, 0.9513, 0.1754], ["Ga", 0.1571, 0.9624, 0.6776], ["O", 0.2293, 0.8425, 0.0521], ["O", 0.6044, 0.9238, 0.3372], ["Ga", 0.426, 0.2451, 0.4362], ["O", 0.4891, 0.6004, 0.2334], ["O", 0.0359, 0.0621, 0.7479], ["O", 0.6951, 0.5342, 0.3072], ["Ti", 0.1231, 0.442, 0.2082], ["O", 0.5726, 0.6104, 0.9889], ["O", 0.4553, 0.0199, 0.6118], ["Ti", 0.7852, 0.6205, 0.7643], ["O", 0.1523, 0.8142, 0.5743]]}, "structure_after_r2scan": {"lattice_angstrom": [[11.529, 0.038, 0.175], [0.038, 11.243, -0.102], [0.175, -0.102, 11.273]], "sites_fractional": [["O", 0.951, 0.4637, 0.2148], ["Ga", 0.5188, 0.4752, 0.9134], ["O", 0.6797, 0.3368, 0.4719], ["O", 0.8584, 0.7091, 0.6603], ["Ga", 0.2073, 0.3656, 0.5004], ["O", 0.2812, 0.455, 0.2143], ["Ti", 0.7295, 0.1009, 0.7149], ["Ti", 0.6288, 0.5849, 0.1529], ["Ga", 0.2439, 0.679, 0.5614], ["O", 0.0686, 0.4152, 0.0369], ["O", 0.7683, 0.157, 0.2649], ["Ga", 0.8159, 0.3693, 0.5544], ["O", 0.394, 0.25, 0.1682], ["Ti", 0.1309, 0.2179, 0.7304], ["O", 0.2544, 0.1092, 0.7083], ["Ti", 0.9016, 0.4439, 0.0384], ["Ga", 0.3995, 0.2418, 0.9873], ["Ga", 0.0232, 0.1481, 0.4705], ["O", 0.6871, 0.0788, 0.5424], ["Ti", 0.4268, 0.4127, 0.1887], ["O", 0.7945, 0.2584, 0.6904], ["O", 0.8744, 0.4855, 0.875], ["O", 0.5953, 0.087, 0.7889], ["O", 0.8833, 0.2309, 0.4791], ["O", 0.2183, 0.8766, 0.7964], ["Ti", 0.0323, 0.7245, 0.2457], ["O", 0.6239, 0.6789, 0.748], ["O", 0.7656, 0.4817, 0.6758], ["Ti", 0.4318, 0.7091, 0.3627], ["O", 0.9028, 0.8902, 0.4636], ["O", 0.3921, 0.8375, 0.2616], ["Ga", 0.3578, 0.3684, 0.7305], ["O", 0.1398, 0.6202, 0.1728], ["O", 0.1653, 0.5298, 0.5781], ["O", 0.0304, 0.2428, 0.87], ["O", 0.875, 0.6989, 0.2582], ["O", 0.0446, 0.6828, 0.4042], ["Ga", 0.5328, 0.7134, 0.6029], ["Ti", 0.9003, 0.0859, 0.2012], ["O", 0.2972, 0.6567, 0.4065], ["O", 0.485, 0.1024, 0.3972], ["Ga", 0.683, 0.9058, 0.1963], ["Ga", 0.5945, 0.4641, 0.4135], ["O", 0.9923, 0.126, 0.0584], ["Ga", 0.8046, 0.8801, 0.8619], ["Ga", 0.782, 0.3743, 0.8036], ["Ti", 0.555, 0.9623, 0.5031], ["O", 0.5984, 0.4192, 0.1312], ["O", 0.4201, 0.7659, 0.8928], ["O", 0.5336, 0.6013, 0.4796], ["O", 0.2024, 0.6207, 0.8922], ["Ga", 0.5651, 0.0301, 0.9591], ["O", 0.1139, 0.4288, 0.3779], ["O", 0.8002, 0.9459, 0.7127], ["Ga", 0.1446, 0.6974, 0.0182], ["Ga", 0.3348, 0.649, 0.8127], ["O", 0.793, 0.5567, 0.087], ["O", 0.4259, 0.2499, 0.8142], ["O", 0.5596, 0.9821, 0.1217], ["Ga", 0.2502, 0.8876, 0.2085], ["Ga", 0.2586, 0.1932, 0.2383], ["O", 0.6493, 0.8335, 0.5661], ["Ga", 0.6641, 0.3007, 0.0359], ["Ga", 0.4138, 0.095, 0.754], ["O", 0.3074, 0.0391, 0.2186], ["O", 0.2052, 0.3511, 0.7639], ["O", 0.409, 0.0222, 0.9089], ["O", 0.4253, 0.506, 0.7886], ["O", 0.9956, 0.7396, 0.0703], ["O", 0.6448, 0.3758, 0.8881], ["Ti", 0.1027, 0.2503, 0.0186], ["O", 0.8021, 0.1188, 0.8688], ["Ga", 0.7397, 0.1798, 0.4228], ["Ga", 0.4662, 0.998, 0.2608], ["O", 0.6839, 0.75, 0.1379], ["O", 0.37, 0.6883, 0.6586], ["O", 0.4569, 0.8185, 0.4858], ["O", 0.003, 0.0963, 0.3139], ["O", 0.9364, 0.9282, 0.9262], ["Ga", 0.8074, 0.8441, 0.5788], ["O", 0.8013, 0.72, 0.9058], ["Ga", 0.5785, 0.7456, 0.8996], ["Ga", 0.0415, 0.5423, 0.4791], ["O", 0.0935, 0.2656, 0.5731], ["Ga", 0.85, 0.546, 0.3149], ["O", 0.8888, 0.4966, 0.4691], ["Ga", 0.059, 0.8697, 0.4586], ["O", 0.2442, 0.197, 0.9854], ["O", 0.361, 0.3437, 0.5663], ["O", 0.8212, 0.3099, 0.0474], ["O", 0.1117, 0.8648, 0.2896], ["Ga", 0.8378, 0.7185, 0.0782], ["O", 0.1065, 0.0192, 0.5193], ["O", 0.5572, 0.1871, 0.0113], ["Ga", 0.3118, 0.8924, 0.9167], ["O", 0.4798, 0.3725, 0.3485], ["O", 0.6493, 0.8912, 0.9188], ["O", 0.2646, 0.2378, 0.395], ["O", 0.4117, 0.4074, 0.0127], ["Ti", 0.9519, 0.0822, 0.8908], ["O", 0.132, 0.2727, 0.1882], ["O", 0.8352, 0.9408, 0.1675], ["Ga", 0.1608, 0.9627, 0.6757], ["O", 0.2309, 0.8386, 0.0531], ["O", 0.6031, 0.9265, 0.3367], ["Ga", 0.4185, 0.2462, 0.4359], ["O", 0.4877, 0.5961, 0.2334], ["O", 0.0377, 0.0609, 0.7462], ["O", 0.6948, 0.537, 0.3065], ["Ti", 0.1208, 0.4436, 0.2093], ["O", 0.5765, 0.6084, 0.9869], ["O", 0.4608, 0.0142, 0.6203], ["Ti", 0.7851, 0.6233, 0.763], ["O", 0.1516, 0.8121, 0.5787]]}, "run_times": ["r²SCAN and HSE06 on the channel's crystal in our DFT code (4 atoms): 11 s on 16 vCPUs (Intel Xeon).", "melt, quench and vibrations of the glass with PET-MAD, 6 runs (114 atoms): 1,312 to 3,942 s each on 4 vCPUs (AMD EPYC, Intel Xeon).", "r²SCAN relaxation of the glass in our DFT code, 6 runs (114 atoms): 257 to 960 s each on 16 vCPUs (AMD EPYC, Intel Xeon).", "levels of the glass in our DFT code, once with HSE06 and twice with dielectric-dependent PBE0, 6 runs (114 atoms): 387 to 901 s each on 16 vCPUs (AMD EPYC, Intel Xeon).", "melt and quench of the insulator on the channel with PET-MAD, 10 runs (299 atoms): 1,217 to 10,978 s each on 16 vCPUs (AMD EPYC).", "r²SCAN relaxation of the stack in our DFT code, 10 runs (389 atoms): 311 to 1,018 s each on 16 vCPUs (AMD EPYC, Intel Xeon)."]}